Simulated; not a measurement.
{"formula": "La2Au4SnBi", "space_group": "P-3m1", "property": "surface energy and work function", "of": {"face": "(1 0 -1 0)", "termination": "half a plane of SnBi, with LaAu2 at 1.40 Å beneath it as cut"}, "method": {"name": "r²SCAN on a slab", "program": "dft"}, "notes": ["The cut leaves half of one plane on each side, and a face that ends in a whole plane can have very different values.", "The slab is bare and stoichiometric. A learned potential (PET-OMat) chose its cut and starting positions, from which r²SCAN relaxed it.", "The values leave out spin–orbit coupling."], "caution": "Some of these results are doubtful; see the notes after them.", "values": {"surface_energy_J_per_m2": null, "work_function_eV": null}, "structure": {"cell": {"a": 4.846, "c": 9.748}, "sites": [["La", "2d", "1/3", "2/3", 0.2497], ["Au", "2d", "1/3", "2/3", 0.614], ["Au", "2d", "1/3", "2/3", 0.9085], ["Sn", "1a", 0, 0, 0], ["Bi", "1b", 0, 0, 0.5]], "relaxed_in": "r²SCAN", "starting_structure": "a calculated one from the Open Quantum Materials Database", "slab": {"atoms": 48, "thickness_A": 12.6, "surface_cell": {"a": 9.75, "b": 9.69, "gamma": 90.0}}}, "ground_state": {"method": "r²SCAN", "program": "dft", "energy_above_hull_meV_per_atom": 14, "magnetic_order": "none"}, "notes_on_the_results": {"notes": ["More than 3.5 Å below the face, neighbouring atoms move 0.5 Å against each other as the slab relaxes, so it may no longer be a piece of this crystal. So its figures are unreliable, and none is given as a value.", "The cut breaks 8.5 La–Au (3.10 to 3.19 Å), 6.4 Au–Bi (3.01 Å), 6.4 Au–Sn (2.94 Å), 6.4 La–Bi (3.71 Å) and 6.4 La–Sn (3.71 Å) bonds per nm², besides 4.2 Au–Au (3.32 to 3.57 Å) contacts, for the two new faces together."], "on_the_method": {"known_error": "None applies, since it gives no value."}}, "run_times": {"this_property": ["The learned potential PET-OMat, first guess at the structure, which DFT may not use (8 atoms): 11 s on 4 vCPUs (Intel Xeon).", "The learned potential PET-OMat, screening and relaxations of candidate slabs, 4 runs (at most 112 atoms): from 37 s (1 face) to 5.2 min (12 faces) on 16 vCPUs, summing to 7.7 min.", "r²SCAN relaxation in a fixed cell, 6 runs (cell with vacuum): from 24 s (16 atoms, 64 k-points, 5 steps) to 3.2 min (24 atoms, 32 k-points, 12 steps) on 16 vCPUs, summing to 11 min.", "r²SCAN single point, 12 runs: from 10 s (16 atoms, 144 k-points, cell with vacuum) to 12 min (48 atoms, 36 k-points, cell with vacuum) on 16 vCPUs, summing to 22 min.", "Together these used 11 vCPU-hours.", "These runs were for 6 cuts of its faces together."]}}